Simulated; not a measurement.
{"formula": "Mg2CuAg", "space_group": "Fm-3m", "property": "plasma frequency and Fermi velocity", "method": {"name": "r²SCAN", "program": "The DFT code and BoltzTraP2 26.3.1", "known_error": "In our tests on 28 metals, its plasma frequencies missed the measured ones by 13% in the median and were mostly too high, most of all in the magnets Fe and FeSn, at 1.7 and 2.6 times the measured."}, "notes": ["BoltzTraP2 interpolated the bands from 120 irreducible k-points. The sums over the Fermi surface are at 300 K, without spin–orbit coupling. The plasma frequency is Drude's, unscreened. All electrons are taken to have one mean free path λ, which isn't calculated. Correlations that make electrons heavier are left out."], "structure": {"cell": {"a": 6.435}, "sites": [["Mg", "8c", 0.25, 0.25, 0.25], ["Cu", "4a", 0, 0, 0], ["Ag", "4b", 0.5, 0.5, 0.5]], "relaxed_in": "r²SCAN", "starting_structure": "a calculated one from the Alexandria database"}, "values": {"plasma_frequency_eV": 8.5, "rms_fermi_velocity_1e5_m_per_s": 12.9, "resistivity_times_mean_free_path_1e-16_ohm_m2": 8.93}, "ground_state": {"method": "r²SCAN", "program": "dft", "energy_above_hull_meV_per_atom": 43, "magnetic_order": "none"}, "notes_on_the_results": {"notes": ["On their own k-mesh, these sums have 0.28 states per eV and atom at the Fermi level."]}, "run_times": {"this_property": ["r²SCAN single point with band energies, 3 runs (4 atoms, 9×9×9 k-mesh): from 6 s (bands at 47 k-points) to 12 s (bands at 120 k-points) on 4 vCPUs (Intel Xeon), summing to 28 s.", "BoltzTraP2, band interpolation and Boltzmann transport, 2 runs (4 atoms, 4 bands): 8 s (47 irreducible k-points) and 10 s (120 irreducible k-points) on 4 vCPUs (AMD EPYC).", "Together these used 3.1 vCPU-minutes."]}}